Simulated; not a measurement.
{"formula": "Rh2Si", "space_group": "Pnma", "property": "relaxed structure and ground state", "method": {"name": "rVV10", "program": "VASP 6.6.1", "in_general": "The crystal is relaxed with density functional theory in VASP, a plane-wave PAW code, using rVV10, a nonlocal van der Waals functional, with spin. DFT starts from a learned potential's guess (PET-MAD or PET-OMat) where that lies near the starting structure, and from the starting structure too where the guess goes far. A few collinear magnetic orders are tried wherever a moment survives, and the relaxation keeps the starting symmetry unless such an order lowers it. All this is at 0 K, for perfectly ordered crystals, without zero-point energy, spin–orbit coupling or a Hubbard U. VASP gives the energies, forces and stresses, and our own optimiser moves the atoms and the cell, with the stress corrected for the finite cutoff."}, "structure": {"cell": {"a": 5.565, "b": 3.979, "c": 7.456}, "sites": [["Rh", "4c", 0.0266, 0.25, 0.1948], ["Rh", "4c", 0.1575, 0.25, 0.5701], ["Si", "4c", 0.2246, 0.25, 0.8932]], "relaxed_in": "rVV10", "starting_structure": "a calculated one from the Materials Project", "before_relaxation": {"space_group": "Pnma", "cell": {"a": 5.457, "b": 3.926, "c": 7.376}, "sites": [["Rh", "4c", 0.027, 0.25, 0.1964], ["Rh", "4c", 0.159, 0.25, 0.5699], ["Si", "4c", 0.2232, 0.25, 0.8937]]}}, "values": {"volume_Å3_per_atom": 13.76, "density_g_per_cm3": 9.41, "formation_energy_eV_per_atom": -0.623, "band_gap_eV": 0.0, "magnetic_order": "none"}, "notes_on_the_results": {"notes": ["Relaxed Rh₂Si: space group Pnma, 12 atoms in the primitive cell, 13.76 Å³ per atom, 9.41 g/cm³", "Neighbours: Rh1 has 5 Si (1 at 2.50, 2 at 2.52 and 2 at 2.84 Å) and 8 Rh at 2.81 to 2.90 Å. Rh2 has 4 Si (1 at 2.43, 1 at 2.44 and 2 at 2.48 Å) and 8 Rh at 2.81 to 2.89 Å. Si has 9 Rh (7 at 2.43 to 2.52 and 2 at 2.84 Å). The shortest Si–Si distance is 3.51 Å.", "Formation energy: −0.623 eV per atom, from fcc Rh (space group Fm-3m) and Si (space group Fd-3m).", "Magnetism: no moments. No lower state came from starting with parallel or opposed spins.", "Band gap (rVV10): none, so it is a metal. The density of states at the Fermi level, averaged over about 0.1 eV, is 0.84 per eV per atom."]}, "run_times": {"this_calculation": ["VASP, rVV10 single point, 10 runs (12 atoms): from 71 s (144 k-points, light settings) to 2.9 min (144 k-points, spin-polarised, light settings) on 16 vCPUs, summing to 24 min.", "The learned potential PET-OMat, finite-difference Hessian to precondition DFT's relaxation (12 atoms): 8 s on 4 vCPUs (Intel Xeon).", "VASP, rVV10 relaxation (12 atoms, 120 k-points, 4 steps): 5.6 min on 16 vCPUs (AMD EPYC).", "VASP, rVV10 single point with band energies (12 atoms, 280 k-points, bands at 150 k-points): 4.6 min on 16 vCPUs (Intel Xeon).", "Together these used 9.2 vCPU-hours."]}}